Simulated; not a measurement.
{"formula": "AcBeZrN3", "space_group": "P2_1/m", "property": "orbital make-up of the electronic states", "method": {"name": "r²SCAN, with Löwdin's projections of the states", "program": "our DFT code", "known_error": "In our tests on 61 crystals, our DFT code and VASP agreed within 0.05 eV on a centre and 1 point on a share nine times in ten, but another choice of orbitals often changes a share by 10 to 60% of itself, and typically moves a centre by 0.1 eV, or by 0.3 for an early metal's d and 0.7 for a metal's p."}, "notes": ["Our DFT code projects the states on free atoms' orbitals, made orthogonal by Löwdin's method, and our own script averages over energy, so counts and shares are approximate.", "A shell's centre is the mean energy of the middle 80% of its filled states, over all its element's atoms, and its marks are the means around their 10% and 90% points. Its count includes its share of the bonds, so a formally empty shell has one too.", "What a shell has below the lowest energy that is counted, as in the 2s bands of N, O and F, is left out, so its count can be short.", "Energies are from the valence-band top, and states are counted down to −12 eV. A shell may have gaps between its marks, so its centre is a mean and needn't be a level. Weight in a distant band can pull a mark far out, and the centre too.", "The shares of the highest filled and the lowest empty state are means over any states that are degenerate with them. Those within 0.3 eV can differ, since a flatter band nearby can outweigh that state.", "The rest of the states lies in shells that aren't named, such as most elements' outer s, or in no orbital, as between the atoms. Most metals' empty p shells aren't projected on, so their neighbours' counts and shares take in part of that weight.", "The d shell of Ac is wide enough to take in part of the neighbours' states, so its weight in the filled states can be too high.", "The f shell of Ac is empty in the free atom, so its count is mixed in from other states, and its weight in the filled states depends much on the projection.", "r²SCAN puts the empty f levels of Ac too low, so their share of the lowest empty states can be too high.", "The values leave out spin–orbit coupling."], "values": {"filled_shells": {"Ac 6d": {"electrons_per_atom": 1.3, "centre_eV": -2.61, "lower_mark_eV": -4.3, "upper_mark_eV": -1.0}, "Ac 5f": {"electrons_per_atom": 0.4, "centre_eV": -1.93, "lower_mark_eV": -4.1, "upper_mark_eV": -0.6}, "Zr 4d": {"electrons_per_atom": 2.0, "centre_eV": -2.74, "lower_mark_eV": -4.4, "upper_mark_eV": -1.3}, "N 2p": {"electrons_per_atom": 4.1, "centre_eV": -2.18, "lower_mark_eV": -4.2, "upper_mark_eV": -0.6}}, "shares_within_0.3_eV_of_the_valence_band_top_percent": {"N 2p": 86, "Ac 6d": 4, "Ac 5f": 3, "Zr 4d": 2, "the rest": 5}, "shares_within_0.3_eV_of_the_conduction_band_bottom_percent": {"Ac 6d": 45, "Zr 4d": 29, "N 2p": 16, "Ac 5f": 4, "the rest": 5}, "shares_of_the_highest_filled_state_percent": {"N 2p": 88, "Ac 6d": 3, "Ac 5f": 2, "Zr 4d": 2, "the rest": 5}, "shares_of_the_lowest_empty_state_percent": {"Ac 6d": 44, "Zr 4d": 27, "N 2p": 20, "Ac 5f": 4, "the rest": 5}}, "structure": {"cell": {"a": 7.081, "b": 3.336, "c": 7.248, "beta": 106.39}, "sites": [["Be", "2e", 0.1052, 0.25, 0.0749], ["Ac", "2e", 0.7362, 0.25, 0.1997], ["Zr", "2e", 0.6656, 0.25, 0.6659], ["N", "2e", 0.337, 0.25, 0.547], ["N", "2e", 0.3547, 0.25, 0.1304], ["N", "2e", 0.9718, 0.25, 0.8408]], "relaxed_in": "r²SCAN", "starting_structure": "a calculated one from the Alexandria database"}, "ground_state": {"method": "r²SCAN", "program": "our DFT code", "energy_above_hull_meV_per_atom": 0, "magnetic_order": "none"}, "notes_on_the_results": {"notes": ["The remaining notes are on the crystal's structure and ground state.", "At its size, the gap in r²SCAN is typically 20 to 40% too narrow, by our tests, and can be under half the real one."]}, "run_times": {"this_property": ["Our DFT code, r²SCAN single point with density of states (12 atoms, 225 k-points, 1,088-point k-mesh for the density of states): 43 s on 16 vCPUs (Intel Xeon)."]}}